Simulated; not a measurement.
{"formula": "Ca3Mg7Pd4", "space_group": "C2/m", "property": "electric field gradients and quadrupole couplings", "method": {"name": "r²SCAN", "program": "our DFT code", "known_error": "In our tests on 74 crystals, 83 quadrupole couplings of various elements lay typically 10% from the measured ones, and within 25% four times in five, though small ones can be far off."}, "notes": ["The gradients are for atoms at rest. Vzz is the tensor's principal value of largest size. A coupling is the size of eQVzz/h, for the isotope's tabulated quadrupole moment Q (Stone, IAEA, INDC(NDS)-0833, 2021). A site's number counts its element's sites in the structure's order."], "caution": "Some of these results are doubtful; see the notes after them.", "values": {"sites": {"Ca1": {"Vzz_1e21_V_per_m2": 1.12, "asymmetry": 0.13, "isotope": "43Ca", "quadrupole_coupling_size_MHz": 1.11, "highest_NQR_line_MHz": 0.236}, "Ca2": {"Vzz_1e21_V_per_m2": 2.75, "asymmetry": 0.29, "isotope": "43Ca", "quadrupole_coupling_size_MHz": 2.72, "highest_NQR_line_MHz": 0.577}, "Mg1": {"Vzz_1e21_V_per_m2": -1.92, "asymmetry": 0.0, "Vzz_axis": "towards a neighbouring Pd", "isotope": "25Mg", "quadrupole_coupling_size_MHz": 9.26, "highest_NQR_line_MHz": 2.78}, "Mg2": {"Vzz_1e21_V_per_m2": 0.9, "asymmetry": 0.22, "Vzz_axis": "along a", "isotope": "25Mg", "quadrupole_coupling_size_MHz": 4.34, "highest_NQR_line_MHz": 1.29}, "Mg3": {"Vzz_1e21_V_per_m2": -0.63, "asymmetry": 0.35, "Vzz_axis": "at 37° to its shortest bond (to Pd)", "isotope": "25Mg", "quadrupole_coupling_size_MHz": 3.05, "highest_NQR_line_MHz": 0.895}, "Mg4": {"Vzz_1e21_V_per_m2": 1.23, "asymmetry": 0.52, "Vzz_axis": "at 72° to its shortest bond (to Pd)", "isotope": "25Mg", "quadrupole_coupling_size_MHz": 5.9, "highest_NQR_line_MHz": 1.69}, "Pd1": {"Vzz_1e21_V_per_m2": 2.38, "asymmetry": 0.88, "isotope": "105Pd", "quadrupole_coupling_size_MHz": 38.0, "highest_NQR_line_MHz": 10.3}, "Pd2": {"Vzz_1e21_V_per_m2": -3.29, "asymmetry": 0.23, "isotope": "105Pd", "quadrupole_coupling_size_MHz": 52.5, "highest_NQR_line_MHz": 15.6}}}, "structure": {"cell": {"a": 16.291, "b": 4.371, "c": 10.43, "beta": 124.47}, "sites": [["Ca", "2a", 0, 0, 0], ["Ca", "4i", 0.3074, 0, 0.2934], ["Mg", "2c", 0, 0, 0.5], ["Mg", "4i", 0.168, 0, 0.4254], ["Mg", "4i", 0.3154, 0, 0.9804], ["Mg", "4i", 0.4883, 0, 0.7142], ["Pd", "4i", 0.1071, 0, 0.8182], ["Pd", "4i", 0.3301, 0, 0.7283]], "relaxed_in": "r²SCAN", "starting_structure": "a calculated one from the Alexandria database"}, "ground_state": {"method": "r²SCAN", "program": "our DFT code", "energy_above_hull_meV_per_atom": 27, "magnetic_order": "none"}, "notes_on_the_results": {"notes": ["The gradient at Pd1 and Pd2 is what is left of large parts that cancel. In our repeats of gradients over 0.3 × 10²¹ V/m² that passed our other checks, our DFT code's and VASP's sizes differed by over a quarter at 3 of 36 sites of Pd and 12 of 55 of Pt.", "At Ca1, Ca2, Pd1 and Pd2, a coarser mesh of k-points may change the gradient by up to a quarter, or by 0.04 × 10²¹ V/m² where it is small.", "Where the asymmetry is near 1, Vzz's sign and axis say little."]}, "run_times": {"this_property": ["Our DFT code, r²SCAN single point with electric field gradients, 2 runs (14 atoms): 10 s (288 k-points) and 27 s (648 k-points) on 16 vCPUs (AMD EPYC)."]}}